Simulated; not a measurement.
{"formula": "La2Co2In", "space_group": "Pbam", "property": "Bader charges", "method": {"name": "r²SCAN, with Bader's analysis of the density", "program": "our DFT code", "known_error": "In our tests on over 100 crystals, our DFT code's and VASP's mean charges of an element differed by 0.01 e in the median, and by about 0.3 e at most, in perchlorates, where our DFT code's match a calculation with all the electrons."}, "notes": ["Sites are numbered by element in the order of the structure's list, and are given only where an element's atoms differ by 0.05 e or more.", "A Bader charge is not an oxidation state: in a salt it's usually smaller, and in an alloy it also counts how the atoms share the space.", "Our own script averages the atoms' charges, and gives any maximum of the density on a bond between two like atoms of a non-metal or metalloid to those atoms.", "Electrons between the atoms, as in an electride, count as an atom's unless the density has a maximum there.", "The remaining notes are on the crystal's structure and ground state.", "r²SCAN puts the magnetic metals Cr, Fe and Co too low in energy beside many of their compounds, so one that has been made can seem unstable, most of all where that element is among its competing phases.", "r²SCAN can give a metal moments that are too large, or that the real one lacks, and can choose the wrong order."], "caution": "The crystal's structure or ground state is in some doubt; see the notes after the results.", "structure": {"cell": {"a": 7.43, "b": 15.323, "c": 4.151}, "sites": [["La", "4g", 0.1044, 0.2167, 0], ["La", "4g", 0.244, 0.4657, 0], ["Co", "4h", 0.0256, 0.0722, 0.5], ["Co", "4h", 0.1828, 0.8214, 0.5], ["In", "4h", 0.0767, 0.6333, 0.5]], "relaxed_in": "r²SCAN", "starting_structure": "a guess, made by putting other elements into another crystal's structure, and relaxing or resizing it with learned potentials"}, "values": {"mean_charges_e": {"La": 1.26, "Co": -0.82, "In": -0.88}, "charges_of_unlike_sites_e": {"La1": 1.22, "La2": 1.31, "Co1": -0.78, "Co2": -0.86}, "mean_basin_volumes_Å3": {"La": 23.6, "Co": 19.6, "In": 31.8}}, "ground_state": {"method": "r²SCAN", "program": "our DFT code", "energy_above_hull_meV_per_atom": 103, "magnetic_order": "antiferromagnetic"}, "notes_on_the_results": {"notes": ["The remaining notes are on the crystal's structure and ground state.", "Another structure of this formula, one from Alexandria in space group Cmmm, lies 42 meV per atom below the crystal."]}, "run_times": {"this_property": ["Our DFT code, r²SCAN single point with Bader charges (40 atoms, 108 k-points, spin-polarised): 5.8 min on 16 vCPUs (Intel Xeon)."]}}